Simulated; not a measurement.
{"formula": "Ba2VN3", "space_group": "Cmce", "property": "point defect", "of": {"defect": "Ba vacancy", "site": ["Ba", "8f", 0, 0.0558, 0.1456]}, "method": {"name": "HSE06 supercell at one k-point, with the atoms held where r²SCAN left them after a search in PBEsol, and corrected for its size", "program": "VASP 6.6.1, with our DFT code for the band gap and the permittivities, and pydefect 0.10.1 for the correction", "known_error": "This sort of defect wasn't checked systematically, but donors' levels deeper than 0.1 eV were 0.3 eV from measured ones on average, and anion vacancies' 0.5 eV; it binds localised holes less deeply than our study in r²SCAN, by up to 2 eV in the widest gaps."}, "notes": ["At a charge of 0 or above, the vacancy's holes can bond the anions around it in many ways. So further starting structures brought those anions together, or moved one towards the empty site. The most promising new structures, if any, were also relaxed in r²SCAN, and count where it finds them clearly lower. A still lower one isn't ruled out.", "The remaining notes are on the crystal's structure and ground state.", "The gap in r²SCAN is typically 20 to 30% too narrow, by our tests."], "caution": "Some of these results are doubtful; see the notes after them.", "values": {"host_band_gap_eV": 2.4, "stable_charges": [0, -1, -2], "further_charges_may_be_stable": true, "transition_levels": [{"charges": "0/-1", "above_valence_band_eV": null, "below_conduction_band_eV": null}, {"charges": "-1/-2", "above_valence_band_eV": 0.49, "below_conduction_band_eV": 1.92}]}, "structure": {"cell": {"a": 5.885, "b": 11.576, "c": 12.998}, "sites": [["Ba", "8f", 0, 0.0558, 0.1456], ["Ba", "8f", 0, 0.1411, 0.5775], ["V", "8f", 0, 0.245, 0.3321], ["N", "8e", 0.25, 0.277, 0.25], ["N", "8f", 0, 0.0961, 0.3658], ["N", "8f", 0, 0.1665, 0.9426]], "relaxed_in": "r²SCAN", "starting_structure": "a calculated one from the Materials Project"}, "ground_state": {"method": "r²SCAN", "program": "our DFT code", "energy_above_hull_meV_per_atom": 0, "magnetic_order": "none"}, "notes_on_the_results": {"notes": ["Charges from +2 to −2 were calculated, in a supercell of 72 atoms whose images lie 10.6 Å apart. There, at one mean-value k-point, away from Γ, VASP relaxed 27 defect structures with PBEsol, and then, with r²SCAN, the best at each charge that the defect held. A relaxation stops, often at its first step in the second functional, once it is predicted to gain under 4 meV more in the first or 8 meV in the second, and that gain is counted. One that runs out of steps may have up to 50 meV left. The size correction (after Kumagai and Oba) uses a static permittivity of 18 to 26 by axis. Of two sites it is on the one that is lowest at a charge of −2, by 0.90 eV in PBEsol. Its other charges were started only there, and on another site its levels may differ.", "VASP then ran HSE06 on two of the defect's structures and on the perfect cell, with the atoms held. Those are the states that were stable in r²SCAN or might become so, and the hybrid hasn't tested any other charge. The valence-band top is the perfect cell's highest level, moved by r²SCAN's step from its k-point to the true top, and the gap of 2.4 eV is HSE06's by our DFT code.", "As the Fermi level rises through the gap, the defect's charge goes from 0 to −1, then −2. (0/−1) isn't settled: at a charge of 0, a further hole may well be held like the one before it, but this method can't show by how much. (−1/−2) lies 0.49 eV above the valence-band top and 1.92 eV below the conduction-band bottom. It isn't known whether the defect can turn positive.", "Counting from the valence-band top, the study from r²SCAN's energies, in the same gap, has (0/−1) not settled; (−1/−2) at 0.53 eV. That study's energy at a charge of −1 isn't plain r²SCAN's, whose self-interaction tends to spread a carrier. The trapped hole's energy is taken from its orbital, as calculated in the same structure without that carrier.", "At a charge of −2, its 7 nearest N (at first 2.82 to 3.25 Å away) move by up to 0.3 Å outwards, and its nearest V (at first 3.27 Å away) moves about 0.05 Å inwards. At a charge of −1, with one unpaired electron and 74% of the atoms' spin on two N and one V, its 7 nearest N (at first 2.82 to 3.25 Å away) move by up to 0.3 Å outwards and 0.1 Å inwards, and its nearest V (at first 3.27 Å away) moves about 0.1 Å inwards.", "At a charge of −1, HSE06 leaves a force of 0.7 eV/Å, net of any in the perfect cell, on an atom, so that state might gain up to some tenths of an eV by relaxing. With self-interaction taken out, the study in r²SCAN traps a hole 0.53 eV from the valence-band top, at a charge of −1. Methods can differ by half an eV or more on such a carrier, even on one structure.", "HSE06 often makes so wide a gap too narrow, by a few tenths of an eV or, in the widest, by over 2 eV, so levels may lie further from one edge or both than is given, and one just inside the true gap may be missed.", "The remaining notes are on the crystal's structure and ground state.", "Learned potentials relaxed some other structures of this formula and put them higher, and DFT didn't calculate them, so one may still be lower."]}, "run_times": {"this_property": ["Our DFT code, r²SCAN single point (24 atoms, 24 k-points): 13 s on 4 vCPUs (AMD EPYC).", "Our DFT code, HSE06 single point with band energies (24 atoms, 24 k-points, bands at 1 k-point): 3.1 min on 16 vCPUs (AMD EPYC).", "Our DFT code, r²SCAN single point with band energies (24 atoms, 75 k-points, bands at 4 k-points): 8 s on 16 vCPUs (AMD EPYC).", "Our DFT code, r²SCAN DFPT Γ-point phonons, permittivity and Born charges with their ground state (24 atoms, 48 k-points, further k-points of its own for the field's response): 1.9 min on 16 vCPUs (AMD EPYC).", "pydefect, finite-size charge corrections, 32 runs: 2 to 9 s each on 4 vCPUs (AMD EPYC), summing to 1.7 min.", "Its runs, timed or not, include those on the perfect crystal, and the semilocal search for the defect's structures."]}}